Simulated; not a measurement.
{"formula": "AgSbSO2F6", "space_group": "P2_1/c", "property": "band gap", "method": {"name": "HSE06, without phonons or spin–orbit coupling, but for the values that name the coupling", "program": "dft"}, "notes": ["The change that spin–orbit coupling makes to the gap is from HSE06 made self-consistent with it.", "HSE06's band edges weren't searched for again with the coupling, so its gap with that may really be narrower.", "Coordinates of k are in the reciprocal axes of the conventional cell."], "caution": "The crystal's structure or ground state is in some doubt; see the notes after the results.", "values": {"band_gap_eV": 4.29, "gap_type": "direct", "valence_top_at": "zone-boundary point k = (0.5, 0, 0)", "conduction_bottom_at": "zone-boundary point k = (0.5, 0, 0)", "least_direct_gap_eV": 4.29, "band_gap_with_spin_orbit_eV": 4.16, "least_direct_gap_with_spin_orbit_eV": 4.16}, "structure": {"cell": {"a": 7.535, "b": 8.099, "c": 13.231, "beta": 123.58}, "sites": [["Ag", "4e", 0.2068, 0.2426, 0.4666], ["Sb", "4e", 0.132, 0.7407, 0.3742], ["S", "4e", 0.5019, 0.575, 0.7259], ["O", "4e", 0.3639, 0.0459, 0.6449], ["O", "4e", 0.4174, 0.0707, 0.1508], ["F", "4e", 0.0789, 0.6925, 0.4958], ["F", "4e", 0.0698, 0.5344, 0.881], ["F", "4e", 0.1588, 0.2008, 0.2479], ["F", "4e", 0.1745, 0.714, 0.7481], ["F", "4e", 0.2005, 0.5146, 0.3747], ["F", "4e", 0.4245, 0.7188, 0.9928]], "relaxed_in": "r²SCAN", "starting_structure": "a calculated one from the Materials Project"}, "ground_state": {"method": "r²SCAN", "program": "dft", "energy_above_hull_meV_per_atom": 1, "band_gap_eV": 2.68, "band_gap_with_spin_orbit_eV": 2.55, "magnetic_order": "none"}, "notes_on_the_results": {"notes": ["The conduction bands are as low at the zone-boundary point k = (0.5, 0, −0.5), to within 0.01 eV.", "The remaining notes are on the crystal's structure and ground state.", "The ground state's band edges weren't searched for again with spin–orbit coupling, so its gap with that may be too wide."], "on_the_method": {"known_error": "In our tests on crystals other than halides to which it gave 4 to 6 eV, HSE06 missed 14 measured band gaps by 0.4 eV on average, nearly always too narrow, and 28 edges of absorption by as much, either way."}}, "run_times": {"this_property": ["HSE06 single point with band energies (44 atoms, 18 k-points, bands at 7 k-points): 76 s on 32 vCPUs (AMD EPYC).", "HSE06 single point with band energies (44 atoms, 8 k-points, bands at 2 k-points): 49 s on 16 vCPUs (AMD EPYC).", "HSE06+SOC single point with band energies (44 atoms, 8 k-points, bands at 2 k-points): 8.9 min on 32 vCPUs (Intel Xeon).", "Together these used 5.6 vCPU-hours."]}}